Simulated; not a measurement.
{"material": "amorphous La₀.₇Nb₀.₃O₁.₈ on monolayer MoS₂", "family": "amorphous insulators on monolayer channels", "design": {"channel": "MoS2", "host": "La", "guest": "Nb", "share": 0.3, "nitrogen": 0}, "what": "one periodic stack of amorphous La₀.₇Nb₀.₃O₁.₈ and monolayer MoS₂, with two interfaces", "formula": "La25Mo12Nb11H8O69S24", "method": "A stack is periodic, with one perfect trigonal prismatic sheet of 12 formula units between the two faces of a film of the insulator. The film was melted and quenched alone by the learned potential PET-MAD, with every mass set to 25 u, and four hydrogens on each face, which extra anions balance (two H₂O in an oxide). Restraints kept it within 21 Å, the anions apart, and each hydrogen on an anion near its face. That potential, with D3's dispersion, laid the sheet on the film and set the stack's height. Then r²SCAN+rVV10 relaxed its atoms for up to about eight steps at Γ, and r²SCAN at one other k-point lined up the sheet and the film's middle by the potentials at their atoms. The insulator's edges are medians over 6 cells of the glass alone, which PET-MAD quenched and r²SCAN relaxed. They are from PBE0 with 1/ε∞ of exact exchange, in one snapshot of PET-MAD's zero-point and 300 K vibrations. The sheet is cut from the 2H crystal, as r²SCAN+rVV10 relaxes that. Its edges are the free sheet's in HSE06, each moved as spin–orbit coupling moves r²SCAN's. The code is our DFT code, but for the crystal, the spin–orbit shifts and the glass's ε∞, which are VASP's.", "check_against_measurements": {"summary": "This method failed its check, against 20 barriers for holes by photoemission on MoS₂ and WS₂ of one or more layers. A change of insulator was 1.31 eV off (root mean square), where 0.5 was allowed and predicting no change gives 1.28. The values were 1.0 eV off, and the worst, one each of TiO₂ and ZnO, 2.5 eV. Three changes of channel on silica were 0.95 eV off, against 0.57. Six conduction edges by internal photoemission were from 0.4 eV too low to 1.4 eV too high. These figures are from before hydrogen was tethered to the anions in the melt. The channel's gap, which the barrier for electrons subtracts, is unchecked, as are the density, the permittivity and the bonds.", "properties": {}}, "caveats": ["The barriers rest on the dipoles of the film's faces, which the potential and the assumed amount of hydrogen set, and the standard errors leave that out. The potential feels no long-range field, and nothing keeps a film unpolarised. So a stack's barriers are for the film's middle, between faces whose own can differ by 2 eV. An insulator that is grown on a sheet may meet it quite differently, and its screening of the sheet's gap isn't included.", "A stack has a gap if r²SCAN gives it over 0.3 eV at its one k-point. The others are averaged in, and the mean is unsound if they are the majority.", "By our own rule, a cell is partly crystallised if its cations' strongest Bragg peak is over half a perfect crystal's. Glassy ones have 0.15 to 0.4 of it, and some lie between.", "The hybrid's gaps of these glasses can miss those of real films by about 2 eV either way. Silica's is 9.9 eV against a measured 8.9 (Afanas'ev and Stesmans, 2000).", "The quick quench leaves defects in some films, such as molecules of water, or silicon with under four anions."], "this_stack": {"electron_barrier_ev": 2.717, "hole_barrier_ev": 0.575, "r2scan_gap_at_one_k_point_ev": 1.873}, "mean_of_all_stacks": {"electron_barrier_ev": 3.017, "hole_barrier_ev": 0.274, "percent_with_a_gap": 100.0}, "partly_crystallised": false, "strongest_bragg_peak_of_the_cations": 0.3, "closest_pair_across_without_hydrogen": {"atoms": "S–O", "angstrom": 2.93}, "hydrogens_on_no_anion": 0, "oxygens_with_two_or_more_hydrogens": 0, "quench_ps": 15.0, "structure_from_learned_potential": {"lattice_angstrom": [[11.0, 0.0, 0.0], [-5.5, 9.526, 0.0], [0.0, 0.0, 25.049]], "sites_fractional": [["Mo", 0.1836, 0.6896, 0.0554], ["S", 0.8507, 0.3557, 0.9947], ["S", 0.8514, 0.3575, 0.1188], ["Mo", 0.3505, 0.024, 0.0561], ["S", 0.0161, 0.6898, 0.9937], ["S", 0.018, 0.6909, 0.1174], ["Mo", 0.1816, 0.188, 0.0567], ["S", 0.8501, 0.857, 0.9944], ["S", 0.8509, 0.8561, 0.1186], ["Mo", 0.3496, 0.5245, 0.0561], ["S", 0.0169, 0.1892, 0.9948], ["S", 0.0172, 0.1893, 0.1192], ["Mo", 0.5188, 0.8581, 0.0562], ["S", 0.1823, 0.5222, 0.9924], ["S", 0.1835, 0.5246, 0.1179], ["Mo", 0.518, 0.3567, 0.0565], ["S", 0.1832, 0.0236, 0.9942], ["S", 0.1832, 0.0223, 0.1185], ["Mo", 0.6846, 0.691, 0.0564], ["S", 0.3498, 0.3558, 0.9948], ["S", 0.349, 0.3565, 0.1177], ["Mo", 0.8508, 0.0231, 0.0569], ["S", 0.5176, 0.69, 0.9944], ["S", 0.5185, 0.6922, 0.1183], ["Mo", 0.6849, 0.1901, 0.0571], ["S", 0.3516, 0.8579, 0.9938], ["S", 0.3513, 0.858, 0.1172], ["Mo", 0.8506, 0.5232, 0.0564], ["S", 0.5188, 0.1907, 0.9946], ["S", 0.5167, 0.1895, 0.1189], ["Mo", 0.0163, 0.8564, 0.0561], ["S", 0.6838, 0.5234, 0.9944], ["S", 0.6838, 0.5247, 0.1186], ["Mo", 0.0176, 0.356, 0.0564], ["S", 0.6857, 0.0252, 0.9947], ["S", 0.6843, 0.0236, 0.1189], ["La", 0.8634, 0.9747, 0.5479], ["La", 0.9596, 0.1126, 0.2952], ["Nb", 0.322, 0.8463, 0.2618], ["O", 0.843, 0.8515, 0.2662], ["O", 0.6611, 0.8537, 0.6102], ["La", 0.6459, 0.0472, 0.4099], ["O", 0.7531, 0.3154, 0.3629], ["Nb", 0.2026, 0.9201, 0.7872], ["O", 0.4351, 0.9993, 0.3694], ["O", 0.8187, 0.5169, 0.4513], ["O", 0.7963, 0.2202, 0.6917], ["Nb", 0.8964, 0.4284, 0.4094], ["O", 0.3866, 0.5599, 0.2336], ["O", 0.318, 0.1075, 0.6401], ["O", 0.6851, 0.4964, 0.6103], ["O", 0.2452, 0.3036, 0.704], ["Nb", 0.4158, 0.1735, 0.4903], ["La", 0.067, 0.5447, 0.8086], ["O", 0.4191, 0.4226, 0.7951], ["O", 0.3462, 0.726, 0.3162], ["La", 0.2784, 0.0819, 0.3409], ["O", 0.1929, 0.3523, 0.546], ["O", 0.6255, 0.7753, 0.3866], ["Nb", 0.253, 0.396, 0.7677], ["O", 0.0248, 0.3109, 0.7578], ["O", 0.3653, 0.0384, 0.2556], ["La", 0.2462, 0.4729, 0.3209], ["O", 0.0732, 0.2708, 0.3645], ["La", 0.4371, 0.3626, 0.2408], ["La", 0.8462, 0.8431, 0.7865], ["O", 0.5149, 0.9103, 0.2435], ["O", 0.0684, 0.7955, 0.6378], ["O", 0.0196, 0.9531, 0.3459], ["Nb", 0.6082, 0.7628, 0.6752], ["O", 0.4892, 0.267, 0.318], ["O", 0.9033, 0.7727, 0.5293], ["O", 0.9062, 0.2976, 0.4528], ["O", 0.2764, 0.5697, 0.7536], ["La", 0.2571, 0.7662, 0.3976], ["O", 0.021, 0.5925, 0.7269], ["O", 0.9514, 0.6691, 0.2399], ["O", 0.6212, 0.8504, 0.8709], ["O", 0.3282, 0.0904, 0.8147], ["O", 0.2815, 0.7408, 0.5878], ["La", 0.5031, 0.8869, 0.5457], ["Nb", 0.5061, 0.6755, 0.4425], ["La", 0.9082, 0.8318, 0.4286], ["O", 0.6031, 0.119, 0.7722], ["O", 0.791, 0.0288, 0.7804], ["O", 0.5373, 0.5166, 0.4472], ["La", 0.5602, 0.3114, 0.7938], ["O", 0.6709, 0.3877, 0.2418], ["O", 0.4603, 0.3127, 0.5415], ["O", 0.3201, 0.5571, 0.4136], ["O", 0.0352, 0.0428, 0.6299], ["Nb", 0.9523, 0.7818, 0.298], ["O", 0.8388, 0.661, 0.3504], ["O", 0.6705, 0.7702, 0.4939], ["La", 0.4378, 0.358, 0.6333], ["O", 0.7815, 0.7677, 0.6938], ["La", 0.1127, 0.7792, 0.5335], ["O", 0.5886, 0.2154, 0.4642], ["La", 0.6136, 0.4514, 0.3696], ["O", 0.2788, 0.9271, 0.7148], ["O", 0.0272, 0.808, 0.8217], ["O", 0.4934, 0.5254, 0.3159], ["O", 0.1042, 0.8187, 0.4431], ["La", 0.5913, 0.7764, 0.2891], ["O", 0.7265, 0.0312, 0.3255], ["O", 0.2062, 0.7231, 0.2144], ["O", 0.4094, 0.6255, 0.529], ["O", 0.5841, 0.1103, 0.5907], ["O", 0.9848, 0.0458, 0.4683], ["O", 0.4754, 0.5859, 0.6589], ["La", 0.7742, 0.262, 0.5393], ["O", 0.4594, 0.8304, 0.4536], ["La", 0.6797, 0.5711, 0.5233], ["O", 0.7479, 0.5768, 0.7814], ["O", 0.1692, 0.3916, 0.8428], ["O", 0.1015, 0.5538, 0.5123], ["O", 0.576, 0.3316, 0.705], ["O", 0.8703, 0.239, 0.2462], ["O", 0.9027, 0.1918, 0.5818], ["La", 0.027, 0.2551, 0.6551], ["La", 0.5162, 0.8772, 0.8013], ["La", 0.6273, 0.1617, 0.2767], ["O", 0.5071, 0.8576, 0.6982], ["O", 0.0741, 0.9676, 0.7378], ["La", 0.1297, 0.2771, 0.4507], ["O", 0.8228, 0.3595, 0.8061], ["O", 0.3104, 0.1926, 0.4359], ["Nb", 0.1385, 0.9761, 0.6651], ["O", 0.3334, 0.9927, 0.5179], ["O", 0.2226, 0.2461, 0.2802], ["O", 0.0614, 0.5374, 0.3738], ["La", 0.5281, 0.0942, 0.6752], ["La", 0.8167, 0.5693, 0.6844], ["La", 0.2341, 0.6986, 0.6787], ["O", 0.2643, 0.7912, 0.8066], ["O", 0.1541, 0.488, 0.6299], ["O", 0.1554, 0.8298, 0.312], ["Nb", 0.2255, 0.5336, 0.5565], ["O", 0.5919, 0.724, 0.7651], ["Nb", 0.8152, 0.2076, 0.7646], ["O", 0.7096, 0.0496, 0.5035], ["H", 0.757, 0.4586, 0.2256], ["H", 0.0376, 0.6745, 0.225], ["H", 0.9019, 0.2949, 0.2143], ["H", 0.3433, 0.5806, 0.2041], ["H", 0.2274, 0.4044, 0.8736], ["H", 0.8223, 0.5775, 0.802], ["H", 0.6322, 0.8622, 0.9091], ["H", 0.5447, 0.6259, 0.7759]]}, "structure_after_r2scan": {"lattice_angstrom": [[11.0, 0.0, 0.0], [-5.5, 9.526, 0.0], [0.0, 0.0, 25.049]], "sites_fractional": [["Mo", 0.2243, 0.6968, 0.0447], ["S", 0.8916, 0.363, 0.9826], ["S", 0.8906, 0.3631, 0.1075], ["Mo", 0.3908, 0.0292, 0.0444], ["S", 0.0575, 0.6961, 0.982], ["S", 0.0578, 0.6965, 0.1069], ["Mo", 0.2238, 0.1954, 0.0452], ["S", 0.8904, 0.8628, 0.9824], ["S", 0.8913, 0.8626, 0.1074], ["Mo", 0.3909, 0.5299, 0.0456], ["S", 0.0578, 0.1962, 0.9829], ["S", 0.0573, 0.1958, 0.1077], ["Mo", 0.5574, 0.8629, 0.0448], ["S", 0.2247, 0.5293, 0.9829], ["S", 0.2238, 0.5309, 0.1076], ["Mo", 0.5582, 0.3627, 0.0452], ["S", 0.2238, 0.0297, 0.9824], ["S", 0.2241, 0.0282, 0.1074], ["Mo", 0.7242, 0.6962, 0.045], ["S", 0.3908, 0.3629, 0.9832], ["S", 0.3911, 0.3624, 0.1077], ["Mo", 0.891, 0.0294, 0.0451], ["S", 0.5567, 0.695, 0.9831], ["S", 0.5582, 0.6972, 0.1077], ["Mo", 0.7241, 0.1962, 0.0449], ["S", 0.3913, 0.8628, 0.982], ["S", 0.391, 0.8632, 0.107], ["Mo", 0.8911, 0.5299, 0.0447], ["S", 0.5579, 0.1967, 0.9823], ["S", 0.5568, 0.1947, 0.1072], ["Mo", 0.0573, 0.8625, 0.0446], ["S", 0.724, 0.5294, 0.9825], ["S", 0.7249, 0.53, 0.1074], ["Mo", 0.0578, 0.3628, 0.0452], ["S", 0.7246, 0.0297, 0.9826], ["S", 0.7239, 0.0294, 0.1074], ["La", 0.8518, 0.9651, 0.5529], ["La", 0.9517, 0.1062, 0.3016], ["Nb", 0.3201, 0.8548, 0.2606], ["O", 0.8363, 0.8485, 0.2685], ["O", 0.6504, 0.8637, 0.6165], ["La", 0.6429, 0.0561, 0.4155], ["O", 0.7434, 0.3197, 0.3655], ["Nb", 0.1802, 0.9178, 0.7945], ["O", 0.4334, 0.0011, 0.367], ["O", 0.8077, 0.5219, 0.4534], ["O", 0.778, 0.2446, 0.6948], ["Nb", 0.8865, 0.4314, 0.4122], ["O", 0.3908, 0.5609, 0.2301], ["O", 0.2984, 0.1094, 0.6467], ["O", 0.6631, 0.4874, 0.6151], ["O", 0.2241, 0.3138, 0.7087], ["Nb", 0.4026, 0.166, 0.4946], ["La", 0.0414, 0.5553, 0.8162], ["O", 0.38, 0.4116, 0.8049], ["O", 0.3349, 0.7214, 0.3126], ["La", 0.2751, 0.085, 0.3437], ["O", 0.2117, 0.3617, 0.579], ["O", 0.6282, 0.747, 0.3931], ["Nb", 0.2205, 0.3963, 0.7742], ["O", 0.0021, 0.3074, 0.763], ["O", 0.3654, 0.0484, 0.2561], ["La", 0.2383, 0.4682, 0.3231], ["O", 0.079, 0.2643, 0.3714], ["La", 0.4294, 0.358, 0.2435], ["La", 0.8181, 0.8336, 0.7922], ["O", 0.5168, 0.9189, 0.2471], ["O", 0.0674, 0.8005, 0.6393], ["O", 0.0145, 0.9462, 0.348], ["Nb", 0.5857, 0.7605, 0.6788], ["O", 0.4903, 0.277, 0.3204], ["O", 0.8968, 0.7693, 0.5303], ["O", 0.8904, 0.293, 0.4534], ["O", 0.2535, 0.574, 0.7608], ["La", 0.2565, 0.7645, 0.3969], ["O", 0.0008, 0.6054, 0.7361], ["O", 0.95, 0.674, 0.2366], ["O", 0.6581, 0.8421, 0.8608], ["O", 0.2996, 0.0876, 0.8239], ["O", 0.2748, 0.7314, 0.594], ["La", 0.4924, 0.8809, 0.5476], ["Nb", 0.4949, 0.6672, 0.4487], ["La", 0.905, 0.8254, 0.4317], ["O", 0.5805, 0.1158, 0.7774], ["O", 0.7694, 0.0293, 0.7741], ["O", 0.5158, 0.501, 0.4554], ["La", 0.5252, 0.3045, 0.8016], ["O", 0.6468, 0.3523, 0.223], ["O", 0.4398, 0.3016, 0.5455], ["O", 0.316, 0.5597, 0.4119], ["O", 0.0117, 0.0335, 0.6367], ["Nb", 0.9492, 0.7807, 0.2983], ["O", 0.8376, 0.6529, 0.3489], ["O", 0.6478, 0.7568, 0.5042], ["La", 0.4035, 0.3574, 0.6344], ["O", 0.7493, 0.748, 0.6981], ["La", 0.1013, 0.7692, 0.5372], ["O", 0.5789, 0.2134, 0.4695], ["La", 0.604, 0.4615, 0.376], ["O", 0.2612, 0.9286, 0.7222], ["O", 0.0062, 0.7987, 0.8291], ["O", 0.481, 0.5216, 0.317], ["O", 0.0974, 0.8038, 0.4458], ["La", 0.584, 0.776, 0.2948], ["O", 0.7221, 0.0221, 0.3327], ["O", 0.2203, 0.7505, 0.2056], ["O", 0.3739, 0.6153, 0.5242], ["O", 0.5731, 0.104, 0.5948], ["O", 0.9758, 0.043, 0.4722], ["O", 0.4434, 0.5942, 0.6552], ["La", 0.7651, 0.2558, 0.5438], ["O", 0.461, 0.8326, 0.4519], ["La", 0.6709, 0.5613, 0.5283], ["O", 0.7142, 0.5679, 0.791], ["O", 0.1371, 0.3995, 0.8501], ["O", 0.0746, 0.5237, 0.523], ["O", 0.5478, 0.3289, 0.7132], ["O", 0.8755, 0.2475, 0.2545], ["O", 0.9122, 0.1964, 0.5781], ["La", 0.0114, 0.2551, 0.6582], ["La", 0.5019, 0.8784, 0.8019], ["La", 0.6214, 0.1623, 0.2825], ["O", 0.4886, 0.8607, 0.7041], ["O", 0.0518, 0.9602, 0.7444], ["La", 0.1171, 0.2739, 0.4572], ["O", 0.7994, 0.3594, 0.8106], ["O", 0.2974, 0.1837, 0.4394], ["Nb", 0.1204, 0.9718, 0.6713], ["O", 0.3212, 0.9829, 0.5214], ["O", 0.2133, 0.2395, 0.2813], ["O", 0.0537, 0.5323, 0.3766], ["La", 0.5074, 0.0969, 0.6788], ["La", 0.7787, 0.5416, 0.6944], ["La", 0.2125, 0.698, 0.6863], ["O", 0.2537, 0.7978, 0.815], ["O", 0.1013, 0.489, 0.6383], ["O", 0.1539, 0.8316, 0.3101], ["Nb", 0.2108, 0.5329, 0.5687], ["O", 0.5603, 0.7142, 0.7662], ["Nb", 0.7939, 0.2127, 0.7664], ["O", 0.7003, 0.0438, 0.5075], ["H", 0.7377, 0.4355, 0.218], ["H", 0.0372, 0.6851, 0.2211], ["H", 0.912, 0.3264, 0.2304], ["H", 0.3499, 0.5914, 0.203], ["H", 0.2032, 0.42, 0.8787], ["H", 0.783, 0.5629, 0.8133], ["H", 0.6869, 0.881, 0.896], ["H", 0.5164, 0.6186, 0.7799]]}, "definitions": "The barrier for holes is the channel's valence edge less the insulator's, and that for electrons is the insulator's conduction edge less the channel's. By our own rule, the glass's valence edge passes over one filled level for every 20 anions, which in oxides usually puts it 0.2 to 0.7 eV under the highest, and with nitrogen can put it further. Its conduction edge passes over up to as many empty levels that are spread over fewer than ten atoms.", "run_times": ["r²SCAN and HSE06 on the channel in our DFT code, 2 runs (3 to 12 atoms): 8 to 30 s each on 16 vCPUs (AMD EPYC, Intel Xeon).", "melt, quench and vibrations of the glass with PET-MAD, 6 runs (95 atoms): 1,487 to 1,831 s each on 4 vCPUs (AMD EPYC, Intel Xeon).", "r²SCAN relaxation of the glass in our DFT code, 6 runs (95 atoms): 283 to 873 s each on 16 vCPUs (AMD EPYC, Intel Xeon).", "levels of the glass in our DFT code, once with HSE06 and twice with dielectric-dependent PBE0, 6 runs (95 atoms): 254 to 528 s each on 16 vCPUs (AMD EPYC, Intel Xeon).", "melt and quench of the film with PET-MAD, 16 runs (113 atoms): 694 to 1,954 s each on 4 vCPUs (AMD EPYC, Intel Xeon).", "relaxation of the sheet on the film with PET-MAD and D3, 16 runs (149 atoms): 241 to 1,990 s each on 4 vCPUs (AMD EPYC, Intel Xeon).", "r²SCAN+rVV10 relaxation of the stack in our DFT code, 16 runs (149 atoms): 72 to 165 s each on 16 vCPUs (AMD EPYC)."]}